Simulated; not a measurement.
{"formula": "C6H20CuMnO16", "space_group": "P-1", "property": "refractive index and optical absorption", "method": {"name": "r²SCAN+U+rVV10 by independent particles, moved to HSE06's gap, without excitons, local fields, phonons or spin–orbit coupling", "program": "dft", "known_error": "We have no test on magnets, and in our tests on 54 other crystals with direct gaps over 1.2 eV, it missed the refractive index measured below the gap by 3% on average."}, "notes": ["The onsets share the error of HSE06's gap. In our tests on 44 magnetic insulators of 3d metals, HSE06 missed the measured gap, mostly an edge of absorption, by 0.7 eV on average, and was usually too wide.", "Coordinates of k are in the reciprocal axes of the conventional cell.", "The remaining notes are on the crystal's structure and ground state.", "r²SCAN binds monovalent Cu in oxides too weakly against divalent Cu and the metal, by about 0.1 eV for each Cu atom in our test against measurement. So it makes Cu₂O unstable against CuO and Cu, though the real one is stable.", "r²SCAN+U+rVV10 can choose the wrong magnetic order, or give one to a crystal that really has none."], "caution": "Some of these results are doubtful; see the notes after them.", "structure": {"cell": {"a": 5.217, "b": 7.431, "c": 10.147, "alpha": 106.65, "beta": 97.81, "gamma": 96.32}, "sites": [["Cu", "1a", 0, 0, 0], ["Mn", "1b", 0, 0, 0.5], ["H", "2i", 0.1511, 0.5496, 0.3006], ["H", "2i", 0.2354, 0.9739, 0.7412], ["H", "2i", 0.2637, 0.4748, 0.1418], ["H", "2i", 0.2645, 0.9621, 0.2792], ["H", "2i", 0.2841, 0.3591, 0.684], ["H", "2i", 0.2792, 0.2837, 0.8821], ["H", "2i", 0.3232, 0.7991, 0.6362], ["H", "2i", 0.3495, 0.3271, 0.5314], ["H", "2i", 0.4104, 0.8456, 0.3661], ["H", "2i", 0.4774, 0.1748, 0.9454], ["C", "2i", 0.133, 0.6295, 0.8709], ["C", "2i", 0.1429, 0.427, 0.2098], ["C", "2i", 0.2808, 0.2804, 0.2538], ["O", "2i", 0.1789, 0.8753, 0.6493], ["O", "2i", 0.2033, 0.7925, 0.9618], ["O", "2i", 0.2456, 0.1086, 0.1747], ["O", "2i", 0.2454, 0.8928, 0.3476], ["O", "2i", 0.2856, 0.5095, 0.8501], ["O", "2i", 0.302, 0.2614, 0.5978], ["O", "2i", 0.3008, 0.1586, 0.8907], ["O", "2i", 0.4386, 0.3356, 0.367]], "relaxed_in": "r²SCAN+U+rVV10 (U = 1.7 eV on Mn)", "starting_structure": "a measured one from the Crystallography Open Database"}, "values": {"refractive_index_at_long_wavelengths": 1.57, "electronic_permittivity": 2.46, "refractive_index_at_589_nm": 1.58, "refractive_index_at_589_nm_by_polarisation": {"at 43° from c": 1.48, "at 41° from a": 1.61, "at 41° from b": 1.66}, "birefringence_at_long_wavelengths": 0.168, "birefringence_at_589_nm": 0.181, "abbe_number": 54, "onset_of_direct_absorption_at_1_per_μm_eV": 4.14, "onset_above_band_gap_eV": 0.41, "onset_of_direct_absorption_at_10_per_μm_eV": 5.7, "direct_absorption_at_589_nm_per_μm": 0, "efficiency_of_an_ideal_solar_cell_0.5_μm_thick_by_direct_absorption_percent": 0.1}, "ground_state": {"method": "r²SCAN+U+rVV10", "program": "dft", "energy_above_hull_meV_per_atom": 48, "magnetic_order": "ferrimagnetic", "kind_of_order_is_decided_in_this_method": false}, "notes_on_the_results": {"notes": ["Every transition is moved up by 2.01 eV, which makes the least direct gap 3.73 eV, as in HSE06. That is also its band gap.", "The transition across r²SCAN+U+rVV10's least direct gap, at the zone-boundary point k = (0.5, −0.5, 0), is forbidden or nearly so: its Kane energy 2|p|²/m is under 0.01 eV. No transition at that point up to 3.0 eV higher has a mean Kane energy of 1 eV.", "Direct absorption that is under 1 per μm, but can still matter in a thick piece, begins at the least direct gap of 3.73 eV.", "Some polarisation reaches 1 per μm at 3.78 eV, and each has done so by 6.40 eV. But they don't all reach it at once until 6.67 eV.", "Up to 11 eV, the mean ε₂, smoothed by 0.1 eV, has peaks of 0.93 at 5.8 eV, 1.2 at 7.9 eV and 1.9 at 9.0 eV.", "The shift exceeds the gap that it corrects, so the strength of the absorption near the edge is uncertain. Where that absorption is strong, the index is uncertain too, even at long wavelengths. In a magnet one shift for all transitions is crude, and those within an ion's own shell, which colour many such crystals, are missing.", "The remaining notes are on the crystal's structure and ground state.", "The magnetic order is undecided, since the lowest states are too close to rank with confidence.", "The crystal has moments on Cu, which has no U, and in our tests on such compounds the gap in r²SCAN+U+rVV10 was typically a third of HSE06's."]}, "run_times": {"this_property": ["HSE06 single point with band energies (44 atoms, 24 k-points, bands at 4 k-points, spin-polarised): 38 s on 16 vCPUs (AMD EPYC).", "r²SCAN+U+rVV10 single point with independent-particle optics (44 atoms, 128 k-points, 64-point k-mesh for the optics, 191 bands, k·p interpolation between the k-points, spin-polarised): 1.9 min on 16 vCPUs (Intel Xeon).", "r²SCAN+U+rVV10 single point with independent-particle optics (44 atoms, 128 k-points, 1 k-point for the optics, 61 empty bands, spin-polarised): 2.6 min on 16 vCPUs (Intel Xeon).", "Together these used 83 vCPU-minutes."]}}